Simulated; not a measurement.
{"formula": "C24H18CuN2O8", "space_group": "P-1", "property": "orbital make-up of the electronic states", "method": {"name": "r²SCAN+rVV10, with Löwdin's projections of the states", "program": "our DFT code", "known_error": "In our tests on 61 crystals, our DFT code and VASP agreed within 0.05 eV on a centre and 1 point on a share nine times in ten, but another choice of orbitals often changes a share by 10 to 60% of itself, and typically moves a centre by 0.1 eV, or by 0.3 for an early metal's d and 0.7 for a metal's p."}, "notes": ["Our DFT code projects the states on free atoms' orbitals, made orthogonal by Löwdin's method, and our own script averages over energy, so counts and shares are approximate.", "A shell's centre is the mean energy of the middle 80% of its filled states, over all its element's atoms, and its marks are the means around their 10% and 90% points. Its count includes its share of the bonds, so a formally empty shell has one too.", "Energies are from the valence-band top, and states are counted down to −12 eV. A shell may have gaps between its marks, so its centre is a mean and needn't be a level. Weight in a distant band can pull a mark far out, and the centre too.", "The shares of the highest filled and the lowest empty state are means over any states that are degenerate with them. Those within 0.3 eV can differ, since a flatter band nearby can outweigh that state.", "The rest of the states lies in shells that aren't named, such as most elements' outer s, or in no orbital, as between the atoms. Most metals' empty p shells aren't projected on, so their neighbours' counts and shares take in part of that weight.", "The remaining notes are on the crystal's structure and ground state.", "r²SCAN binds monovalent Cu in oxides too weakly against divalent Cu and the metal, by about 0.1 eV for each Cu atom in our test against measurement. So it makes Cu₂O unstable against CuO and Cu, though the real one is stable.", "Without a U, the gap in r²SCAN+rVV10 of a compound with moments on an open d shell can be several times too narrow.", "r²SCAN+rVV10 can choose the wrong magnetic order, or give one to a crystal that really has none."], "caution": "Some of these results are doubtful; see the notes after them.", "values": {"filled_shells": {"N 2p": {"electrons_per_atom": 3.4, "centre_eV": -5.67, "lower_mark_eV": -9.8, "upper_mark_eV": -2.6}, "H 1s": {"electrons_per_atom": 0.6, "centre_eV": -6.87, "lower_mark_eV": -10.4, "upper_mark_eV": -4.1}, "Cu 3d": {"electrons_per_atom": 9.3, "centre_eV": -2.67, "lower_mark_eV": -5.0, "upper_mark_eV": -1.4}, "C 2p": {"electrons_per_atom": 2.6, "centre_eV": -5.66, "lower_mark_eV": -9.8, "upper_mark_eV": -1.8}, "O 2p": {"electrons_per_atom": 4.7, "centre_eV": -4.72, "lower_mark_eV": -8.9, "upper_mark_eV": -1.6}}, "shares_within_0.3_eV_of_the_valence_band_top_percent": {"C 2p": 61, "O 2p": 35, "Cu 3d": 2, "the rest": 2}, "shares_within_0.3_eV_of_the_conduction_band_bottom_percent": {"Cu 3d": 54, "O 2p": 16, "N 2p": 12, "C 2p": 8, "H 1s": 1, "the rest": 8}, "shares_of_the_highest_filled_state_percent": {"C 2p": 57, "O 2p": 36, "Cu 3d": 5, "the rest": 1}, "shares_of_the_lowest_empty_state_percent": {"Cu 3d": 53, "O 2p": 14, "N 2p": 13, "C 2p": 10, "H 1s": 1, "the rest": 8}, "other_spins_edge_below_the_valence_band_top_eV": 0.04, "other_spins_edge_above_the_conduction_band_bottom_eV": 0.29, "top_and_bottom_have_opposite_spins": false}, "structure": {"cell": {"a": 6.457, "b": 8.094, "c": 10.942, "alpha": 83.37, "beta": 77.25, "gamma": 76.56}, "sites": [["N", "2i", 0.042, 0.9871, 0.1739], ["H", "2i", 0.0294, 0.2509, 0.7891], ["H", "2i", 0.074, 0.2505, 0.5604], ["H", "2i", 0.097, 0.2422, 0.3777], ["H", "2i", 0.1197, 0.2227, 0.1526], ["H", "2i", 0.2476, 0.4496, 1.0032], ["H", "2i", 0.387, 0.0305, 0.8925], ["H", "2i", 0.387, 0.6226, 0.4413], ["H", "2i", 0.4757, 0.2225, 0.3169], ["H", "2i", 0.4839, 0.87, 0.3043], ["Cu", "1a", 0, 0, 0], ["C", "2i", 0.0078, 0.9972, 0.4319], ["C", "2i", 0.0068, 0.1434, 0.747], ["C", "2i", 0.0286, 0.1421, 0.6186], ["C", "2i", 0.063, 0.1307, 0.3472], ["C", "2i", 0.0781, 0.1214, 0.2204], ["C", "2i", 0.3307, 0.4316, 0.9067], ["C", "2i", 0.3309, 0.7424, 0.88], ["C", "2i", 0.3823, 0.2718, 0.8599], ["C", "2i", 0.3892, 0.5714, 0.8308], ["C", "2i", 0.4626, 0.6083, 0.3433], ["C", "2i", 0.4815, 0.2539, 0.7333], ["C", "2i", 0.502, 0.4494, 0.2951], ["O", "2i", 0.1836, 0.7696, 0.9782], ["O", "2i", 0.3329, 0.1369, 0.9378], ["O", "2i", 0.4246, 0.8567, 0.8183], ["O", "2i", 0.4391, 0.319, 0.3722]], "relaxed_in": "r²SCAN+rVV10", "starting_structure": "a measured one from the Crystallography Open Database"}, "ground_state": {"method": "r²SCAN+rVV10", "program": "our DFT code", "energy_above_hull_meV_per_atom": 224, "magnetic_order": "ferromagnetic", "kind_of_order_is_decided_in_this_method": false}, "notes_on_the_results": {"notes": ["What a shell has below the lowest energy that is counted, as in the 2s bands of N, O and F, is left out, so its count can be short. That limit may run through a band here, so the marks and centres of H 1s may depend on it.", "The remaining notes are on the crystal's structure and ground state.", "The magnetic order is undecided, since the lowest states are too close to rank with confidence."]}, "run_times": {"this_property": ["Our DFT code, r²SCAN+rVV10 single point with density of states (53 atoms, 48 k-points, 378-point k-mesh for the density of states, spin-polarised): 13 min on 16 vCPUs (AMD EPYC)."]}}